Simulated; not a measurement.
{"formula": "UNpN4", "space_group": "R-3m", "property": "magnetic ground state among collinear orders", "method": {"name": "r²SCAN", "program": "dft", "known_error": "On compounds of Ce, Yb and the actinides in our tests, it told rightly whether a magnet has a net moment or is an antiferromagnet in 29 of 41, and gave moments to 30 of 43 that have no magnetic order."}, "notes": ["The moments are spins alone, and a site's is that within a sphere whose radius is about 0.4 of its atom's shortest bond.", "A label such as N1 counts that element's sites, in the structure's order.", "The values with spin–orbit coupling rest on a further run, with no atom moved and the spins started along c. All the others leave it out. A small change in an actinide's spin doesn't show that the coupling matters little.", "The polarisation is averaged over about 0.1 eV.", "A partly filled 5f shell has several states in r²SCAN, and a calculation can end in one that is up to 0.1 eV per atom above the lowest, with another gap and another ranking of the magnetic orders. In our tests, r²SCAN's volumes for metals with moments on uranium, plutonium or americium ran from 6% too small to 15% too large. In our tests against measurement, r²SCAN bound U₂N₃ too strongly, by 0.12 to 0.15 eV per atom, though it had UN's formation energy right.", "The moments on neptunium are the spins alone, without the orbital moment, which opposes the spin and is usually as large or larger. The real moments on neptunium, and their order, may be quite different, and in many such metals they vanish.", "r²SCAN can give a metal moments that are too large, or that the real one lacks, and can choose the wrong order."], "caution": "Some of these results are doubtful; see the notes after them.", "structure": {"cell": {"a": 3.714, "c": 18.141}, "sites": [["U", "3a", 0, 0, 0], ["Np", "3b", 0, 0, 0.5], ["N", "6c", 0, 0, 0.1258], ["N", "6c", 0, 0, 0.3751]], "relaxed_in": "r²SCAN", "starting_structure": "a calculated one from the Alexandria database"}, "values": {"magnetic_order": "ferromagnetic", "kind_of_order_is_decided_in_this_method": false, "net_moment_μB_per_formula_unit": 1.0, "magnetisation_T": 0.16, "site_moments_μB": {"U": 0.06, "Np": 1.32, "N1": -0.21, "N2": -0.08}, "spin_polarisation_at_fermi_level_percent": 100, "whole_band_gap_of_the_insulating_spin_eV": 0.93, "with_spin_orbit": {"sizes_of_spin_moments_μB": {"Np": 0.99, "N": 0.11}, "net_spin_moment_μB_per_formula_unit": 0.82}, "without_it_on_the_same_k_points": {"sizes_of_spin_moments_μB": {"Np": 1.32, "N": {"from": 0.08, "to": 0.21}}, "net_spin_moment_μB_per_formula_unit": 1.0}, "list_of_orders": [{"order": "parallel spins", "energy_meV_per_magnetic_atom": 0}, {"order": "spins opposed in none of the Np–Np pairs at 3.71 Å, all at 6.42 Å and none at 6.43 Å", "energy_meV_per_magnetic_atom": 4.2}, {"order": "spins opposed in 1/3 of the Np–Np pairs at 3.71 Å, 1/6 at 6.42 Å and 2/3 at 6.43 Å", "energy_meV_per_magnetic_atom": 65}, {"order": "spins opposed in 2/3 of the Np–Np pairs at 3.71 Å, 2/3 at 6.42 Å and 2/3 at 6.43 Å", "energy_meV_per_magnetic_atom": 76}]}, "ground_state": {"method": "r²SCAN", "program": "dft", "energy_above_hull_meV_per_atom": 94}, "notes_on_the_results": {"notes": ["By their coarse meshes of k-points, the list's energies can be several meV off.", "The magnetic order is undecided, since the lowest states are too close to rank with confidence. One of them has opposed spins and no net moment, and the values are for another.", "This is the lowest state found from 12 collinear starts. The list's distances and energies, per Np, are from rougher runs with fewer k-points, on the structure relaxed from parallel spins. With the full k-points, and relaxed only where that promised a gain, the best other state lies 3.9 meV per Np higher. The list leaves out further states, from +78 up.", "It is a half-metal, with its gap in the minority spin. DFT can miss strong correlation in the 5f bands of uranium and neptunium, so the real states at the Fermi level may be quite different.", "Spin–orbit coupling takes the ground state's density of states at the Fermi level from 0.42 to 0.58 per eV per atom. So large a change may come from a sharp peak, and is then unreliable."]}}